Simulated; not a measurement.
{"series": "CH3* → CH2* + H* on Al₃Ti(110)", "what_changes": "the layer that covers the face", "about": "These values are gathered from the members' own records, and the series may have further members that aren't given here. A pair of members is compared in the methods that have both. The methods disagree on it if two put it in opposite orders, each by more than any stated margin, and it's otherwise too close to tell if one is within that margin. Signs are counted likewise. A percentage is null where the mean size is within the margin. Agreement between methods doesn't show that they're right.", "quantities": [{"quantity": "the top above the reactants, in eV", "methods_and_checks": ["Plane-wave PAW DFT. rev-vdW-DF2 made the structures and vibrations, from starts that learned potentials proposed, and r²SCAN+rVV10, optB88-vdW and RPBE are single points on those structures. optB88-vdW is close kin to rev-vdW-DF2, so their agreement shows little. RPBE has no dispersion, so it binds large fragments too weakly, to the slab and to each other. A star marks what is adsorbed. Energies are electronic, with no zero-point energy unless they say so. PET-MAD ran with D3 dispersion. A covered cell keeps its whole layer, and no barrier to getting through that is counted. Against 15 barriers of small molecules on Ru, Rh, Ir and NiAl, derived from measurements (three are those of functionals that match molecular beams, one of them RPBE), the mean absolute error was 0.41 eV (46% of the mean size) in rev-vdW-DF2, 0.50 (55%) in r²SCAN+rVV10, 0.35 (39%) in optB88-vdW and 0.16 (18%) in RPBE. On average rev-vdW-DF2 put the 7 from the gas 0.56 eV (77%) too low, the 5 splittings on the surface 0.29 eV (31%) too low and the 3 recombinations 0.28 eV (22%) too high. In rev-vdW-DF2, 29 differences between them of over 0.2 eV (0.87 on average) were 58% off, and 86% had the right sign. So rev-vdW-DF2 missed our pass mark (0.2 eV and 25%, with differences under 50% off and 85% right in sign). RPBE met it. Trends between faces are barely tested. No measured case had a halogen, a precursor or a large ligand, or was on Mo or a silicide. That check is of clean faces. Among spectators only two values were checked, water's binding among O on Ru and CO's barrier to burning among O on Rh (with 0.44 of a layer, against the measured 0.5), and the mean absolute error was 0.18 eV (20% of the mean size) in rev-vdW-DF2, 0.33 (37%) in r²SCAN+rVV10, 0.18 (21%) in optB88-vdW and 0.27 (30%) in RPBE. These are too few for a pass."], "members": [{"member": "none", "rev-vdW-DF2": 0.98, "r²SCAN+rVV10": 0.95, "optB88-vdW": 1.08, "RPBE": 1.29}, {"member": "C*, 17 in the cell, or 12.1 a nm²", "note": "Its own record lists doubts.", "rev-vdW-DF2": 1.16, "r²SCAN+rVV10": 1.12, "optB88-vdW": 1.21, "RPBE": 1.23}], "agreement": {"margin": 0.05, "all methods but RPBE": {"on_each_member's_sign": {"agree": 2, "disagree": 0}, "on_each_pair's_order": {"agree": 1, "disagree": 0}}, "all methods": {"on_each_member's_sign": {"agree": 2, "disagree": 0}, "on_each_pair's_order": {"agree": 0, "disagree": 1}}, "r²SCAN+rVV10 against rev-vdW-DF2": {"on_each_member's_sign": {"agree": 2, "disagree": 0}, "on_each_pair's_order": {"agree": 1, "disagree": 0}, "mean_difference": -0.035, "mean_absolute_difference_as_percent_of_the_mean_size": 3.3, "mean_absolute_difference_in_changes_between_members_as_percent_of_their_mean_size": 5.6}, "optB88-vdW against rev-vdW-DF2": {"on_each_member's_sign": {"agree": 2, "disagree": 0}, "on_each_pair's_order": {"agree": 1, "disagree": 0}, "mean_difference": 0.075, "mean_absolute_difference_as_percent_of_the_mean_size": 7.0, "mean_absolute_difference_in_changes_between_members_as_percent_of_their_mean_size": 27.8}, "RPBE against rev-vdW-DF2": {"on_each_member's_sign": {"agree": 2, "disagree": 0}, "on_each_pair's_order": {"agree": 0, "disagree": 1}, "mean_difference": 0.19, "mean_absolute_difference_as_percent_of_the_mean_size": 17.8, "mean_absolute_difference_in_changes_between_members_as_percent_of_their_mean_size": 133.3}}}]}